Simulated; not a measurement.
{"series": "On Ni(111) with an adatom, one Ni atom takes 2 Cl and then one NH₃ after another", "what_changes": "their number", "about": "These values are gathered from the members' own records, and the series may have further members that aren't given here. A pair of members is compared in the methods that have both. The methods disagree on it if two put it in opposite orders, each by more than any stated margin, and it's otherwise too close to tell if one is within that margin. Signs are counted likewise. A percentage is null where the mean size is within the margin. Agreement between methods doesn't show that they're right.", "quantities": [{"quantity": "the energy of the whole removal from this site, in eV", "methods_and_checks": ["A model of a step in thermal atomic layer etching. Materials and reagents are varied systematically, so this pair needn't be a known or workable etch. Each value is the energy of its equation's right side less the left, so a large positive one is a very unfavourable step. What isn't in square brackets is a gas. Each gas is the one written molecule, though some would condense or form dimers, as those of Al and Ga do strongly. Plane-wave PAW DFT, with no zero-point terms. Learned potentials proposed the structures, r²SCAN+rVV10 converged them, and any other method is a single point on those. RPBE has no dispersion term, so can put a state that dispersion binds, as it does a large adsorbed molecule, far too high. This sort of step hasn't been checked against measurements on surfaces."], "members": [{"member": "1", "note": "[surface] + 2 HCl + NH₃ → [flat surface] + NiCl₂(NH₃) + H₂.", "r²SCAN+rVV10": -1.53, "rev-vdW-DF2": -0.76, "RPBE": -0.92}, {"member": "2", "note": "[surface] + 2 HCl + 2 NH₃ → [flat surface] + NiCl₂(NH₃)₂ + H₂. In r²SCAN+rVV10 another spin of NiCl₂(NH₃)₂ lies within 0.3 eV, which the other methods didn't calculate and may prefer.", "r²SCAN+rVV10": -2.7, "rev-vdW-DF2": -2.32, "RPBE": -1.91}], "agreement": {"margin": 0.03, "rev-vdW-DF2 against r²SCAN+rVV10": {"on_each_member's_sign": {"agree": 2, "disagree": 0}, "on_each_pair's_order": {"agree": 1, "disagree": 0}, "mean_difference": 0.575, "mean_absolute_difference_as_percent_of_the_mean_size": 27.2, "mean_absolute_difference_in_changes_between_members_as_percent_of_their_mean_size": 33.3}, "RPBE against r²SCAN+rVV10": {"on_each_member's_sign": {"agree": 2, "disagree": 0}, "on_each_pair's_order": {"agree": 1, "disagree": 0}, "mean_difference": 0.7, "mean_absolute_difference_as_percent_of_the_mean_size": 33.1, "mean_absolute_difference_in_changes_between_members_as_percent_of_their_mean_size": 15.4}}}, {"quantity": "the energy of the whole removal from the bulk crystal, in eV", "methods_and_checks": ["A model of a step in thermal atomic layer etching. Materials and reagents are varied systematically, so this pair needn't be a known or workable etch. Each value is the energy of its equation's right side less the left, so a large positive one is a very unfavourable step. What isn't in square brackets is a gas. Each gas is the one written molecule, though some would condense or form dimers, as those of Al and Ga do strongly. Plane-wave PAW DFT, with no zero-point terms. Learned potentials proposed the structures, r²SCAN+rVV10 converged them, and any other method is a single point on those. RPBE has no dispersion term, so can put a state that dispersion binds, as it does a large adsorbed molecule, far too high. This sort of step hasn't been checked against measurements on surfaces."], "members": [{"member": "1", "note": "[Ni's share of the crystal] + 2 HCl + NH₃ → NiCl₂(NH₃) + H₂.", "r²SCAN+rVV10": -0.23, "rev-vdW-DF2": 0.38, "RPBE": 0.08}, {"member": "2", "note": "[Ni's share of the crystal] + 2 HCl + 2 NH₃ → NiCl₂(NH₃)₂ + H₂. In r²SCAN+rVV10 another spin of NiCl₂(NH₃)₂ lies within 0.3 eV, which the other methods didn't calculate and may prefer.", "r²SCAN+rVV10": -1.39, "rev-vdW-DF2": -1.18, "RPBE": -0.92}], "agreement": {"margin": 0.03, "rev-vdW-DF2 against r²SCAN+rVV10": {"on_each_member's_sign": {"agree": 1, "disagree": 1}, "on_each_pair's_order": {"agree": 1, "disagree": 0}, "mean_difference": 0.41, "mean_absolute_difference_as_percent_of_the_mean_size": 50.6, "mean_absolute_difference_in_changes_between_members_as_percent_of_their_mean_size": 34.5}, "RPBE against r²SCAN+rVV10": {"on_each_member's_sign": {"agree": 1, "disagree": 1}, "on_each_pair's_order": {"agree": 1, "disagree": 0}, "mean_difference": 0.39, "mean_absolute_difference_as_percent_of_the_mean_size": 48.1, "mean_absolute_difference_in_changes_between_members_as_percent_of_their_mean_size": 13.8}}}]}